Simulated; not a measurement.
{"formula": "HgZnSe2", "space_group": "Cm", "property": "spin–orbit splittings at the band edges", "method": {"name": "r²SCAN with spin–orbit coupling", "program": "dft", "known_error": "In our tests on 11 semiconductors with no atom heavier than tellurium, r²SCAN's split-off energies were typically 5% under the measured ones (in Carrier and Wei, arXiv:cond-mat/0403409), while its gaps are usually too narrow, and its spin splittings have had only one test against measurement (Sakano et al., arXiv:1205.3005)."}, "notes": ["The bands, and so the gap, were made self-consistent with spin–orbit coupling, with no atom moved."], "caution": "Some of these results are doubtful; see the notes after them.", "structure": {"cell": {"a": 13.765, "b": 4.132, "c": 7.256, "beta": 99.46}, "sites": [["Hg", "2a", 0, 0, 0], ["Hg", "2a", 0.2434, 0, 0.7274], ["Zn", "2a", 0.4919, 0, 0.4795], ["Zn", "2a", 0.7481, 0, 0.2386], ["Se", "2a", 0.1958, 0, 0.0671], ["Se", "2a", 0.4384, 0, 0.7828], ["Se", "2a", 0.6714, 0, 0.5196], ["Se", "2a", 0.9282, 0, 0.3168]], "relaxed_in": "r²SCAN+rVV10", "starting_structure": "a calculated one from the Alexandria database"}, "values": {"r²SCAN_gap_without_the_coupling_eV": 0.4, "r²SCAN_gap_with_the_coupling_eV": 0.33, "valence_top_at": "Γ", "conduction_bottom_at": "Γ", "valence_split_off_energy_eV": 0.3, "valence_spin_splitting_meV": 0, "valence_spin_splitting_coefficient_α_eV_Å": 0.26, "conduction_spin_splitting_meV": 0, "conduction_spin_splitting_coefficient_α_eV_Å": 0.12}, "ground_state": {"method": "r²SCAN+rVV10", "program": "dft", "energy_above_hull_meV_per_atom": 23, "magnetic_order": "none"}, "notes_on_the_results": {"notes": ["r²SCAN's gap with the coupling, 0.33 eV, is well under HSE06's with spin–orbit coupling, 0.81, which can make the spin splittings many times too large.", "Without the coupling, the valence edge at Γ has three levels within 190 meV. With it, the second pair of levels there lies 105 meV lower than the first, and the third 387 meV lower. That fits one threefold level which the crystal field has split, with a split-off energy of 305 meV, though the levels' orbitals weren't examined.", "Without the coupling, the conduction edge isn't a threefold level that lies clear of the other bands, so it gets no split-off energy.", "Spins at the valence edge: the band's two branches lie within 1 meV of each other. Near Γ they part by 2αk, with a linear coefficient α of 0.26 eV Å along [0 1 0], 0.12 along [1 0 −3], and next to nothing at right angles to both. The spins keep mostly to one axis, along [1 0 3]. Their component along it makes up 92% of their squared length, with each direction of k weighted by its splitting squared. But the spin–orbit field that splits the branches keeps less to one axis than the spins do, since they follow it more fully along some axes than along others. The field's share, which is the largest α² over the sum of α² along α's three principal axes, is 82%, and counts as the overall share. Rashba's pattern makes up 64% of the spins' squared length, with the same weights.", "Spins at the conduction edge: the band's two branches lie within 1 meV of each other. Near Γ they part by 2αk, with a linear coefficient α of 0.12 eV Å along [0 1 0], 0.08 along [1 0 −1], and next to nothing at right angles to both. The spins mix Rashba's pattern with Dresselhaus's. Their component along any one axis makes up at most 71% of their squared length, with each direction of k weighted by its splitting squared. Rashba's pattern makes up 39% of the spins' squared length, with the same weights.", "The remaining notes are on the crystal's structure and ground state.", "Another structure of this formula, one from Alexandria in space group I-42d, lies 6 meV per atom below the crystal.", "In r²SCAN+rVV10, a gap as narrow as this crystal's is often half the real one, or less."]}, "run_times": {"this_property": ["r²SCAN single point, 2 runs (8 atoms): 9 s (48 k-points) and 33 s (200 k-points) on 4 vCPUs (AMD EPYC).", "r²SCAN single point with band energies (8 atoms, 120 k-points, bands at 193 k-points): 20 s on 16 vCPUs (AMD EPYC).", "r²SCAN single point with band energies, 3 runs (8 atoms, 120 k-points): from 18 s (bands at 1 k-point) to 26 s (bands at 16 k-points) on 4 vCPUs (AMD EPYC), summing to 63 s.", "r²SCAN+SOC single point with band energies (8 atoms, 80 k-points, with a search for the band edges over many further k-points): 40 s on 16 vCPUs (AMD EPYC).", "Together these used 23 vCPU-minutes."]}}